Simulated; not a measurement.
{"formula": "Sr5NbN5", "space_group": "Pbcm", "property": "relaxed structure and formation energy", "method": {"name": "r²SCAN", "program": "dft", "known_error": "On compounds other than oxides and halides in our tests, it missed measured formation enthalpies by 0.06 eV per atom and volumes by 1.6% on average. Its competing phases and elements may have used one too. Put on one zero, their energies agreed within 0.13 meV per atom in nine of ten, but about one magnetic run in fifty ended in another state."}, "notes": ["A learned potential took the relaxation's first steps, and DFT finished it. No distortion of lower symmetry was looked for, except any that an order of spins or orbitals brings, so the crystal may be unstable against one.", "The hull is built from a list of measured and predicted phases of these elements, in the same method. Most of those were relaxed by a learned potential and then loosely by DFT, which in a few left the potential's cell as it was.", "In our tests the cohesive energies of 22 transition metals missed by 0.4 eV per atom on average, and a compound carries its elements' errors in proportion.", "A label such as Sr1 counts that element's sites, in the structure's order.", "The formation energy is relative to fcc Sr (ferromagnetic in r²SCAN, unlike the real metal; the moments lower that metal by about 8 meV per Sr atom), bcc Nb and N₂ molecules.", "Our list of phases has no other structure of this formula, so none was compared.", "The gap in r²SCAN is typically 20 to 30% too narrow, by our tests."], "values": {"formation_energy_eV_per_atom": -1.095, "energy_above_hull_meV_per_atom": 0, "cohesive_energy_eV_per_atom": 4.67, "band_gap_eV": 1.52, "gap_is_direct": true, "least_direct_gap_eV": 1.52, "density_g_per_cm3": 4.74, "volume_Å3_per_atom": 19.14, "magnetic_order": "none", "dimensions_of_bonding": 3, "is_polar": false, "nearest_neighbours_Å": {"Nb–N": 1.94, "Sr–N": 2.51}, "neighbours": {"Sr1": "4 N (2 at 2.54 and 2 at 2.65 Å) [SrN₄, with angles of 82, 94, 125 and 129°]", "Sr2 and Sr3": "5 N at 2.51 to 2.74 Å", "Sr4": "6 N (5 at 2.63 to 2.71 and 1 at 3.46 Å), 1 Nb at 3.36 Å and 1 Sr at 3.43 Å [1 more N at 4.13 Å]", "Nb": "4 N (1 at 1.94, 1 at 1.96 and 2 at 1.99 Å) [NbN₄ tetrahedron, angles 105 to 115°]", "N1": "1 Nb at 1.96 Å and 5 Sr (1 at 2.64, 2 at 2.67 and 2 at 3.46 Å)", "N2": "6 Sr at 2.51 to 2.72 Å", "N3 and N4": "1 Nb at 1.94 to 1.99 Å and 5 Sr at 2.63 to 2.74 Å"}, "lowest_mixture_of_other_formulas": [{"formula": "Sr2NbN3", "space_group": "C2/c", "share_of_atoms": 0.545, "formation_energy_eV_per_atom": -1.292, "structure_is_from": "the Materials Project"}, {"formula": "Sr2N", "space_group": "R-3m", "share_of_atoms": 0.273, "formation_energy_eV_per_atom": -0.683, "structure_is_from": "the Materials Project"}, {"formula": "SrN", "space_group": "C2/m", "share_of_atoms": 0.182, "formation_energy_eV_per_atom": -0.679, "structure_is_from": "the Materials Project"}], "energy_above_that_mixture_meV_per_atom": -80}, "measured": ["Measured at an unlisted temperature: a = 6.466 Å, b = 17.925 Å and c = 7.298 Å (Höhn and Kniep, Zeitschrift für anorganische und allgemeine Chemie 628, 463, 2002; COD 1535470). The relaxed volume is 0.4% smaller. In the measured cell, the relaxed fractional coordinates put every atom within 0.04 Å of its measured place.", "Measured: volume 19.22 Å³/atom (diffraction)."], "structure": {"cell": {"a": 6.456, "b": 17.898, "c": 7.289}, "sites": [["Sr", "4c", 0.0412, 0.25, 0], ["Sr", "4d", 0.1855, 0.0805, 0.25], ["Sr", "4d", 0.495, 0.735, 0.25], ["Sr", "8e", 0.2913, 0.5753, 0.0065], ["Nb", "4d", 0.2783, 0.4069, 0.25], ["N", "4d", -0.0034, 0.4482, 0.25], ["N", "4d", 0.1423, 0.6761, 0.25], ["N", "4d", 0.4746, 0.489, 0.25], ["N", "8e", 0.352, 0.1539, 0.5317]], "relaxed_in": "r²SCAN", "before_relaxation": {"source": "a measured one from the Crystallography Open Database", "space_group": "Pbcm", "cell": {"a": 6.466, "b": 17.925, "c": 7.298}, "sites": [["Sr", "4c", 0.0433, 0.25, 0], ["Sr", "4d", 0.1882, 0.081, 0.25], ["Sr", "4d", 0.4913, 0.7357, 0.25], ["Sr", "8e", 0.2881, 0.5746, 0.0072], ["Nb", "4d", 0.282, 0.4069, 0.25], ["N", "4d", 0.0012, 0.4495, 0.25], ["N", "4d", 0.1381, 0.6757, 0.25], ["N", "4d", 0.4785, 0.4891, 0.25], ["N", "8e", 0.3552, 0.1543, 0.5314]]}}, "notes_on_the_results": {"notes": ["Through its 4 to 6 N, each Sr shares a face with 0 to 1 Sr, edges with 4 to 9 Sr and 0 to 2 Nb, and corners with 3 to 10 Sr (Sr–N–Sr 91 to 169°) and 1 to 4 Nb. Through its 4 N, Nb shares edges with 5 Sr, and corners with 10 Sr.", "The relaxed crystal is itself among the listed phases, one from the Materials Project, and the Materials Project or the COD lists a sample in its space group.", "No moments survive from a start with parallel spins.", "The band gap is direct, at Γ. The valence bands are as high at the zone-boundary point k = (0.5, 0, 0), to within 0.01 eV. Here k is in the reciprocal axes of the conventional cell."]}, "run_times": {"relaxation_and_ground_state": ["The learned potential PET-MAD, first guess at the structure, which DFT may not use (44 atoms): 15 s on 4 vCPUs (Intel Xeon).", "r²SCAN single point, 2 runs (44 atoms): 16 s (12 k-points, spin-polarised) and 23 s (60 k-points) on 16 vCPUs (AMD EPYC).", "r²SCAN relaxation (44 atoms, 12 k-points, 5 steps): 18 s on 16 vCPUs (AMD EPYC).", "r²SCAN single point with band energies, 2 runs (44 atoms, 12 k-points): 16 s (bands at 8 k-points) and 31 s (bands at 32 k-points) on 16 vCPUs (AMD EPYC).", "Together these used 29 vCPU-minutes."]}}